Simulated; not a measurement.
{"formula": "LiFePO4", "space_group": "Pnma", "property": "the electronic and static permittivities, Born charges and optical vibrations at Γ", "method": {"name": "the dielectric response, starting from the crystal as relaxed in r²SCANh", "program": "our DFT code", "run_in": "r²SCAN, with HSE06's ε∞", "as_run": ["A magnet's response isn't set up here in r²SCANh, so the crystal was relaxed again in r²SCAN. Its cell is then 0.4% larger, and its gap on the k-mesh is 1.35 eV."], "in_general": "Perturbation theory gives the electronic permittivity and, except in most magnets, the Born charges. Where it can't take the ground state's functional, another stands in. Harmonic vibrations give the ions' part. Against measurements, r²SCAN's electronic permittivity was typically 5% off (HSE06's 2%), at worst 31% high or 66% low, and the top frequency 3%. Across 120 crystals, r²SCAN's static permittivity was typically 4% off below 20, and 21% above. Our DFT code gives the electrons' response and force constants. A repeat uses VASP. Our own scripts take slopes where runs give only forces or Berry phases, impose symmetry and sum rules, find the modes, and apply Gonze and Lee's formulas.", "caveats": ["Our DFT code calculated the vibrations at Γ and the Born charges in r²SCAN, from the forces and the Berry phases with atoms moved, for the relaxed crystal, in its magnetic order. Perturbation theory here doesn't take that functional with spin, so the electronic permittivity is HSE06's, on the same structure. In our tests HSE06's electronic permittivity was 5% below the measured one in MnO, and 7 to 25% below PBEsol+U's in four oxides."]}, "notes": ["A magnet's response isn't set up here in r²SCANh, so the crystal was relaxed again in r²SCAN. Its cell is then 0.4% larger, and its gap on the k-mesh is 1.35 eV.", "Our DFT code calculated the vibrations at Γ and the Born charges in r²SCAN, from the forces and the Berry phases with atoms moved, for the relaxed crystal, in its magnetic order. Perturbation theory here doesn't take that functional with spin, so the electronic permittivity is HSE06's, on the same structure. In our tests HSE06's electronic permittivity was 5% below the measured one in MnO, and 7 to 25% below PBEsol+U's in four oxides."], "values": {"electronic_permittivity": "2.93 (in HSE06, on the structure from r²SCAN)", "static_permittivity": 8.3, "refractive_index": "1.711 (in HSE06, on the structure from r²SCAN)", "birefringence": "0.013 (in HSE06, on the structure from r²SCAN)", "lowest_optical_vibration_at_Γ_in_cm⁻¹": "81 (in r²SCAN)", "highest_vibration_at_Γ_without_the_longitudinal_shift_in_cm⁻¹": "1124 (in r²SCAN)", "highest_vibration_at_Γ_with_the_longitudinal_shift_in_cm⁻¹": 1167}, "structure": {"cell": {"a": 10.269, "b": 5.982, "c": 4.667}, "sites": [["Li", "4a", 0, 0, 0], ["Fe", "4c", 0.2184, 0.25, 0.4729], ["P", "4c", 0.4056, 0.25, 0.919], ["O", "4c", 0.0435, 0.25, 0.7085], ["O", "4c", 0.405, 0.25, 0.2445], ["O", "8d", 0.166, 0.5458, 0.2868]], "relaxed_in": "r²SCANh", "starting_structure": "a measured one from the Crystallography Open Database"}, "notes_on_the_results": {"notes": ["Electronic permittivity ε∞, with the ions held: 2.92 along a, 2.95 along b and 2.91 along c, with a mean of 2.93. Well below the gap and above the vibrations, the mean gives a refractive index of 1.711, and the birefringence is 0.013.", "Born charges in e, as means over directions: Li +1.12 (principal values +0.86, +1.16 and +1.33), Fe +2.39 (principal values +2.02, +2.46 and +2.68), P +3.53, O1 −1.72 (principal values −2.46, −1.40 and −1.30), O2 −1.65 (principal values −2.37, −1.37 and −1.21), O3 −1.83 (principal values −2.63, −1.68 and −1.18).", "Static permittivity, with the ions free and the cell held: 8.83 along a, 8.31 along b and 7.73 along c, with a mean of 8.29. Of the 5.36 that the ions add to the mean, 1.30 comes from the vibration at 229 cm⁻¹ (kinetic energy 48% Li, 27% O and 17% Fe) and 0.56 from that at 354 cm⁻¹ (52% Li and 39% O). The lowest vibration that adds 0.1 or more is at 191 cm⁻¹ (67% O, 18% Li and 12% Fe), and adds 0.41. The polar vibrations' mean frequency, weighted by what each adds and taken over inverse squares, is 270 cm⁻¹.", "Optical vibrations at Γ, without the longitudinal shift, run from 81 to 1124 cm⁻¹, and number 81. The lowest one's kinetic energy is 46% O, 24% P and 21% Fe, and the highest one's 56% O and 43% P. With the field that a long polar wave brings, the highest frequency in any direction is 1167 cm⁻¹.", "For comparison, the crystal was relaxed again and calculated wholly in PBEsol, with a U of 3.5 eV on Fe. Its volume there is 0.7% larger. That gives a mean electronic permittivity of 3.23 and a static one of 8.79, with the lowest vibration at 83 cm⁻¹."]}, "run_times": {"this_calculation": ["Our DFT code, r²SCAN single point (28 atoms, 36 k-points, spin-polarised): 55 s on 4 vCPUs (Intel Xeon).", "Our DFT code, r²SCAN single point (28 atoms, 140 k-points, spin-polarised): 53 s on 16 vCPUs (Intel Xeon).", "Our DFT code, r²SCAN relaxation (28 atoms, 36 k-points, spin-polarised, 6 steps): 88 s on 16 vCPUs (Intel Xeon).", "Our DFT code, r²SCAN single point with band energies, 2 runs (28 atoms, 140 k-points, spin-polarised): 65 s (bands at 74 k-points) and 89 s (bands at 24 k-points) on 16 vCPUs.", "Our DFT code, r²SCAN finite-difference Γ-point phonons with their ground state (28 atoms, 80 k-points, spin-polarised): 60 min on 16 vCPUs (Intel Xeon).", "Our DFT code, r²SCAN single point with Berry-phase polarisation, 26 runs (28 atoms, 224 k-points, spin-polarised): 2.7 to 7.2 min each on 16 vCPUs, summing to 1.8 h.", "Our DFT code, HSE06 single point (28 atoms, 36 k-points, spin-polarised): 9.3 min on 16 vCPUs (Intel Xeon).", "Our DFT code, HSE06 DFPT permittivity and Born charges with their ground state (28 atoms, 36 k-points, spin-polarised): 23 min on 32 vCPUs (AMD EPYC).", "Our DFT code, PBEsol+U single point, 2 runs (28 atoms, 36 k-points, spin-polarised): 39 to 45 s each on 4 vCPUs (Intel Xeon).", "Our DFT code, PBEsol+U single point (28 atoms, 140 k-points, spin-polarised): 51 s on 16 vCPUs (Intel Xeon).", "Our DFT code, PBEsol+U search for the lowest filling of the orbitals (28 atoms, 12 k-points, spin-polarised, light settings): 36 s on 4 vCPUs (Intel Xeon).", "Our DFT code, PBEsol+U relaxation (28 atoms, 36 k-points, spin-polarised, 8 steps): 87 s on 16 vCPUs (AMD EPYC).", "Our DFT code, PBEsol+U single point with band energies, 2 runs (28 atoms, 140 k-points, spin-polarised): 77 s (bands at 73 k-points) and 1.8 min (bands at 15 k-points) on 16 vCPUs (Intel Xeon).", "Our DFT code, PBEsol+U DFPT Γ-point phonons, permittivity and Born charges with their ground state (28 atoms, 36 k-points, spin-polarised): 49 min on 16 vCPUs (Intel Xeon).", "Together these used 75 vCPU-hours."]}}